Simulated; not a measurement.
{"formula": "Bi3O4F", "space_group": "P2/c", "property": "spin–orbit splittings at the band edges", "method": {"name": "r²SCAN with spin–orbit coupling", "program": "dft", "known_error": "In our tests on 11 semiconductors with no atom heavier than tellurium, r²SCAN's split-off energies were typically 5% under the measured ones (in Carrier and Wei, arXiv:cond-mat/0403409), while its gaps are usually too narrow, and its spin splittings have had only one test against measurement (Sakano et al., arXiv:1205.3005)."}, "notes": ["The bands, and so the gap, were made self-consistent with spin–orbit coupling, with no atom moved.", "The crystal has an inversion, which with time reversal keeps every level twofold, so no band's spins are split.", "Coordinates of k are in the reciprocal axes of the conventional cell.", "The remaining notes are on the crystal's structure and ground state.", "With spin–orbit coupling a gap in r²SCAN is usually too narrow, so it needn't be nearer the real one than the gap without."], "caution": "The crystal's structure or ground state is in some doubt; see the notes after the results.", "values": {"r²SCAN_gap_without_the_coupling_eV": 2.73, "r²SCAN_gap_with_the_coupling_eV": 2.56, "valence_top_at": "zone-boundary point k = (0.5, 0.5, 0)", "conduction_bottom_at": "zone-boundary point k = (0.5, 0, 0)", "valence_spin_splitting_meV": 0, "valence_spin_splitting_coefficient_α_eV_Å": 0, "conduction_spin_splitting_meV": 0, "conduction_spin_splitting_coefficient_α_eV_Å": 0}, "structure": {"cell": {"a": 9.195, "b": 5.624, "c": 5.659, "beta": 98.47}, "sites": [["Bi", "2e", 0, 0.2003, 0.25], ["Bi", "4g", 0.3105, 0.2906, 0.8671], ["O", "4g", 0.1305, 0.082, 0.949], ["O", "4g", 0.2134, 0.4336, 0.534], ["F", "2f", 0.5, 0.3896, 0.25]], "relaxed_in": "r²SCAN", "starting_structure": "a calculated one from the Materials Project"}, "ground_state": {"method": "r²SCAN", "program": "dft", "energy_above_hull_meV_per_atom": 14, "magnetic_order": "none"}, "notes_on_the_results": {"notes": ["Without the coupling, neither edge is a threefold level that lies clear of the other bands, so no split-off energy is given.", "The remaining notes are on the crystal's structure and ground state.", "Learned potentials relaxed some other structures of this formula and put them higher, and DFT didn't calculate them, so one may still be lower.", "Without spin–orbit coupling, a wide gap in r²SCAN of an oxide of Bi is typically within about 10% of the measured edge of absorption."]}, "run_times": {"this_property": ["r²SCAN+SOC single point with band energies (16 atoms, 36 k-points, with a search for the band edges over many further k-points): 13 s on 16 vCPUs (AMD EPYC)."]}}